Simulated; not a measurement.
{"formula": "Sr12MgZn6", "space_group": "Im-3", "property": "orbital make-up of the electronic states", "method": {"name": "r²SCAN, with Löwdin's projections of the states", "program": "our DFT code", "known_error": "In our tests on 61 crystals, our DFT code and VASP agreed within 0.05 eV on a centre and 1 point on a share nine times in ten, but another choice of orbitals often changes a share by 10 to 60% of itself, and typically moves a centre by 0.1 eV, or by 0.3 for an early metal's d and 0.7 for a metal's p."}, "notes": ["Our DFT code projects the states on free atoms' orbitals, made orthogonal by Löwdin's method, and our own script averages over energy, so counts and shares are approximate.", "The remaining notes are on the crystal's structure and ground state.", "r²SCAN can give a metal moments that are too large, or that the real one lacks, and can choose the wrong order."], "caution": "Some of these results are doubtful; see the notes after them.", "structure": {"cell": {"a": 11.371}, "sites": [["Sr", "24g", 0, 0.1864, 0.3009], ["Mg", "2a", 0, 0, 0], ["Zn", "12e", 0.1106, 0, 0.5]], "relaxed_in": "r²SCAN", "starting_structure": "a calculated one from the Alexandria database"}, "values": {"filled_shells": null, "shares_at_the_fermi_level_percent": null}, "ground_state": {"method": "r²SCAN", "program": "our DFT code", "energy_above_hull_meV_per_atom": 21, "magnetic_order": "ferromagnetic"}, "notes_on_the_results": {"notes": ["A run for this analysis departs from the ground state's: a moment differs by 0.83 μB. So one of the two isn't converged, or they are in different states. For that reason its figures, which follow, don't count as the crystal's values. Filled states per atom, of the shells that this analysis covers, with their centre, and in brackets their mean energies around the 10% and the 90% mark: Zn 3d, 10.0 electrons at −7.39 eV (−7.70 to −7.18). Energies are from the Fermi level, and states are counted down to −17 eV. A shell may have gaps between its marks, and a little weight in a distant band can pull either one far out.", "A run for this analysis departs from the ground state's: a moment differs by 0.83 μB. So one of the two isn't converged, or they are in different states. For that reason its figures, which follow, don't count as the crystal's values. States at the Fermi level, per eV and per atom of each element: Sr 4d 0.685 and Zn 3d 0.004. So the states there are 68% Sr 4d and 32% in other orbitals. The d shell of Sr is wide enough to take in part of its neighbours' states, so its share can be too high. All the states, of both spins, per eV and atom: 0.634 at the Fermi level. Below it they average 0.957 over 0.3 eV and 0.624 over 1.5 eV, and above it 1.186 and 0.983. Averaged over about 0.1 eV, the curve that gives those means has 1.043 at its own Fermi level, so the figures at the Fermi level depend much on how the states are smeared and sampled. Within 1.5 eV of the Fermi level, and averaged over about 0.1 eV, that density is highest (1.24) at +0.20 eV, and stays above half of that from −0.38 to +0.93 eV. It is lowest (0.24) at the lower end of that range."]}, "run_times": {"this_property": ["Our DFT code, r²SCAN single point with density of states, 4 runs (19 atoms, 8×8×8 k-mesh for the density of states, spin-polarised): from 1.8 min (5×5×5 k-mesh) to 4.3 min (7×7×7 k-mesh) on 16 vCPUs (AMD EPYC), summing to 11 min.", "Of these, the runs added for the analysis of the shells (methods run: r²SCAN) used 98 vCPU-minutes.", "Of these, the runs added for the analysis of the Fermi level (methods run: r²SCAN) used 74 vCPU-minutes.", "A calculation may also rest on runs that weren't added for it."]}}